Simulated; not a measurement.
{"formula": "GeSi15", "space_group": "P1", "property": "band gap under pressure", "method": {"name": "r²SCAN, from cells of slightly less and more volume with the shape and atoms relaxed, at 0 K", "program": "dft", "known_error": "In our tests of r²SCAN on nine mostly stiff crystals without moments, the gap's dE/d ln V was on average 1.0 eV from the measured one and its dE/dP 7 meV per GPa, though a soft crystal's error per GPa can be many times that."}, "structure": {"cell": {"a": 8.628, "b": 9.451, "c": 9.45, "alpha": 70.53, "beta": 68.59, "gamma": 68.58}, "sites": [["Ge", "1a", 0, 0, 0], ["Ge", "1a", 0.2509, 0.3141, 0.8117], ["Si", "1a", 0.0006, 0.7513, 0.7488], ["Si", "1a", 0.0007, 0.0014, 0.7457], ["Si", "1a", 0.0007, 0.7504, 0.4994], ["Si", "1a", 0.25, 0.0633, 0.3113], ["Si", "1a", 0.2501, 0.3132, 0.5586], ["Si", "1a", 0.2512, 0.0629, 0.5605], ["Si", "1a", 0.2506, 0.5631, 0.0625], ["Si", "1a", 0.2512, 0.5674, 0.8116], ["Si", "1a", 0.2509, 0.8128, 0.3128], ["Si", "1a", 0.254, 0.8108, 0.0634], ["Si", "1a", 0.5003, 0.1252, 0.1252], ["Si", "1a", 0.5004, 0.3755, 0.124], ["Si", "1a", 0.5001, 0.6249, 0.3754], ["Si", "1a", 0.5, 0.3757, 0.3737], ["Si", "1a", 0.5008, 0.8763, 0.6247], ["Si", "1a", 0.5016, 0.6266, 0.6242], ["Si", "1a", 0.5016, 0.875, 0.8746], ["Si", "1a", 0.504, 0.1233, 0.8754], ["Si", "1a", 0.7469, 0.9364, 0.1905], ["Si", "1a", 0.7496, 0.4391, 0.9369], ["Si", "1a", 0.7494, 0.1887, 0.4371], ["Si", "1a", 0.7493, 0.6875, 0.1875], ["Si", "1a", 0.7506, 0.9382, 0.438], ["Si", "1a", 0.7506, 0.1888, 0.6863], ["Si", "1a", 0.7508, 0.4383, 0.6869], ["Si", "1a", 0.7511, 0.6883, 0.9367], ["Si", "1a", 0.997, 0.2532, 0.0022], ["Si", "1a", 0.9994, 0.2514, 0.2508], ["Si", "1a", 1, 0.5011, 0.4987], ["Si", "1a", 0.9998, 0.5014, 0.2493]], "relaxed_in": "r²SCAN", "starting_structure": "a calculated one from the Open Quantum Materials Database"}, "values": {"gap_slope_with_pressure_meV_per_GPa": -17.4, "gap_slope_with_log_volume_eV": 1.66, "least_direct_gap_slope_with_log_volume_eV": null, "hydrostatic_bulk_modulus_GPa": 95.5}, "ground_state": {"method": "r²SCAN", "program": "dft", "energy_above_hull_meV_per_atom": 2, "band_gap_eV": 0.76, "magnetic_order": "none"}, "notes_on_the_results": {"notes": ["With 2% less and more volume (steps of 0.02 in ln V), and the shape and atoms relaxed, the pressure changes by +1.99 and −1.83 GPa, which is a bulk modulus of 95.5 GPa. Each 1% of volume changes a by 0.33%, b by 0.33% and c by 0.33%, and the angles too.", "The r²SCAN gap changes by −35 meV when squeezed and by +32 meV when stretched, so dE/d ln V is 1.66 eV and dE/dP is −17.4 meV per GPa.", "The least direct gap is given no slope, since the cell folds the bands of a smaller one.", "The remaining notes are on the crystal's structure and ground state.", "At its size, the gap in r²SCAN is typically 20 to 40% too narrow, by our tests, and can be under half the real one."]}, "run_times": {"this_property": ["r²SCAN relaxation in a fixed cell, 9 runs (32 atoms, 80 k-points): from 32 s (1 step) to 94 s (4 steps) on 16 vCPUs (AMD EPYC), summing to 11 min.", "r²SCAN single point with band energies, 3 runs (32 atoms, 36 k-points, bands at 67 k-points): 35 to 37 s each on 16 vCPUs (AMD EPYC), summing to 1.8 min.", "Together these used 3.4 vCPU-hours."]}}